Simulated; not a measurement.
{"material": "ZrPt₃ on AlN(000-1)", "family": "contacts to nitride semiconductors", "design": {"semiconductor": "AlN", "face": "(000-1)", "contact": "ZrPt3"}, "name": "ZrPt₃ on AlN(000-1)", "semiconductor": "AlN", "semiconductor_face": "(000-1)", "contact": "ZrPt3", "contact_structure": "relaxed from COD 1522858", "contact_space_group": "Pm-3m", "spin": "none, so any magnetic order is left out", "terminating_element": null, "segregated_element": null, "method": "Periodic cells of alternating semiconductor and contact, each with two interfaces and its own orientation of the contact, which takes the strain. The learned potential PET-MAD chose each cell's endings and arrangement. Our DFT code then relaxed all but the semiconductor's middle in r²SCAN (PAW, 480 eV). A barrier joins r²SCAN's Fermi level to the bulk's HSE06 band edges through the electrostatic potential in that middle, with spin–orbit coupling in the valence edge. It is the named face's, and the interface energy is the mean of that face's and the opposite one's. The interface energy is against the bulk semiconductor and the strained contact, whose strain energy is the learned potential's, at the chemical potentials given, which are in the middle of any range that is left free, and against the pure element for any added atoms. That with no reservoir has each cell at the potentials that favour it least, of those that the two crystals allow. A relaxation has settled once its forces are under 0.12 eV/Å and the next step promises under 0.03 eV, or once they are under 0.35 eV/Å and two steps have gained under 0.03 eV.", "check_against_measurements": {"summary": "This method failed its comparison with measurements on such contacts. Against published electron barriers of 13 contacts on GaN and AlN, it was 1.16 eV off (root mean square), though studies of n-type and p-type layers differ by more than that among themselves. Within one study, the difference between two contacts was 1.00 eV off, which is worse than the 0.42 eV of predicting none. AlGaN₂, BN, most compounds and interface energies are unchecked. That comparison came before the search was made to favour stoichiometric faces, and a rerun of most of its cases was still worse than predicting none. The calculated gaps of GaN and AlN are 3.15 and 5.61 eV, against a measured 3.43 (Liu et al., MRS Proceedings) and 6.02 (Physical Review B 82, 075208, 2010). So these values are this method's, and aren't known to be a real contact's.", "properties": {}}, "notes": ["on this polar face the barrier is rough, as the potential's slope in the semiconductor's middle is followed in a straight line to the face", "every interface is clean and at 0 K; the search lets the outer 3 to 4 Å of each crystal mix, which for a reactive metal can take up most or all of the contact, as that may be only 11 Å thick", "the search is short and can miss the lowest arrangement, and the barriers have no image lowering or band bending", "the k-mesh is shifted to leave out the zone's centre, so states at a band's very edge aren't sampled; a negative barrier means that the Fermi level lies in the band, and its size is rough", "VASP supplied the band edges' small steps from the k-mesh to the true extrema, and the spin–orbit shift", "in choosing the cells, any more or less N than a stoichiometric face has was priced at whichever end of the semiconductor's range of chemical potentials favours it least", "the search could add or remove outer atoms, so the element that meets the contact needn't be the one that usually ends this face"], "electron_barrier_eV": 2.34, "hole_barrier_eV": 3.27, "hse06_band_gap_eV": 5.61, "interface_energy_J_per_m2": 1.86, "interface_energy_with_no_reservoir_J_per_m2": 2.41, "values_are": "means over the cells", "cells_without_a_result": 0, "barrier_standard_error_eV": 0.19, "barrier_standard_error_is": "from these cells' scatter", "chemical_potentials_against_the_elements_eV": {"Al": -1.63, "N": -1.63, "Zr": -2.22, "Pt": -0.74}, "cells": [{"contact_face": "(110)", "contact_strains_percent": [3.0, -5.4], "area_angstrom2": 66.8, "formula": "Al72N72Pt44Zr17", "electron_barrier_eV": 2.01, "hole_barrier_eV": 3.59, "interface_energy_J_per_m2": 2.14, "rough_electron_barrier_at_the_opposite_face_eV": 3.69, "k_mesh": [6, 2, 1], "largest_force_eV_per_angstrom": 0.052, "relaxation_settled": true, "thickest_mixed_layer_angstrom": 0.0, "contact_atoms": 61, "contact_atoms_over_3.6_angstrom_from_the_semiconductors": 45, "structure_from_the_learned_potential": {"lattice_angstrom": [[4.659, 2.69, 0.0], [-6.212, 10.759, 0.0], [4.08, -4.21, 38.046]], "species": ["Pt", "Pt", "Pt", "Pt", "Pt", "Pt", "Pt", "Pt", "Pt", "Zr", "Zr", "Zr", "Pt", "Pt", "Pt", "Pt", "Pt", "Pt", "Al", "Al", "Al", "Al", "Al", "Al", "Al", "Al", "N", "N", "N", "N", "N", "N", "N", "N", "Al", "Al", "Al", "Al", "Al", "Al", "Al", "Al", "N", "N", "N", "N", "N", "N", "N", "N", "Al", "Al", "Al", "Al", "Al", "Al", "Al", "Al", "N", "N", "N", "N", "N", "N", "N", "N", "Al", "Al", "Al", "Al", "Al", "Al", "Al", "Al", "N", "N", "N", "N", "N", "N", "N", "N", "Al", "Al", "Al", "Al", "Al", "Al", "Al", "Al", "N", "N", "N", "N", "N", "N", "N", "N", "Al", "Al", "Al", "Al", "Al", "Al", "Al", "Al", "N", "N", "N", "N", "N", "N", "N", "N", "Al", "Al", "Al", "Al", "Al", "Al", "Al", "Al", "N", "N", "N", "N", "N", "N", "N", "N", "Al", "Al", "Al", "Al", "Al", "Al", "Al", "Al", "N", "N", "N", "N", "N", "N", "N", "N", "Al", "Al", "Al", "Al", "Al", "Al", "Al", "Al", "N", "N", "N", "N", "N", "N", "N", "N", "Zr", "Zr", "Zr", "Zr", "Zr", "Pt", "Pt", "Pt", "Pt", "Pt", "Pt", "Pt", "Pt", "Zr", "Pt", "Pt", "Pt", "Zr", "Zr", "Pt", "Pt", "Pt", "Pt", "Pt", "Pt", "Pt", "Pt", "Pt", "Zr", "Zr", "Zr", "Pt", "Pt", "Pt", "Pt", "Pt", "Pt", "Pt", "Pt", "Pt", "Zr", "Zr", "Zr"], "cartesian_positions_angstrom": [[-0.85, 3.692, -15.371], [-4.982, 10.851, -15.364], [-0.585, 8.61, -15.35], [-2.658, 12.191, -15.354], [1.474, 5.035, -15.359], [-2.91, 7.268, -15.334], [3.677, 3.909, -13.912], [1.616, 7.462, -13.876], [-0.487, 11.101, -13.862], [1.347, 2.562, -13.771], [-2.794, 9.734, -13.699], [-0.72, 6.144, -13.698], [-5.023, 10.854, -12.518], [-0.868, 3.656, -12.518], [-0.585, 8.616, -12.511], [-2.727, 12.258, -12.452], [-2.97, 7.241, -12.459], [1.494, 4.946, -12.451], [1.572, 2.701, -10.314], [0.027, 5.299, -10.327], [-3.163, 10.82, -10.326], [-4.61, 8.023, -10.317], [-3.122, 5.442, -10.313], [-1.589, 8.048, -10.309], [-1.537, 13.421, -10.261], [3.09, 5.407, -10.259], [1.528, 6.329, -9.708], [-1.518, 11.607, -9.712], [3.118, 3.592, -9.703], [-3.121, 9.009, -9.706], [-1.523, 6.24, -9.706], [-0.013, 8.958, -9.637], [1.533, 0.934, -9.622], [0.023, 3.55, -9.622], [1.543, 6.289, -7.769], [-3.11, 8.977, -7.775], [-1.546, 11.641, -7.77], [-1.546, 6.267, -7.774], [3.104, 3.586, -7.76], [-0.004, 8.964, -7.735], [1.55, 0.906, -7.727], [0.006, 3.58, -7.727], [-1.559, 13.439, -7.184], [-1.564, 8.063, -7.188], [3.094, 5.379, -7.183], [-3.102, 10.76, -7.176], [0.003, 5.382, -7.175], [-3.101, 5.382, -7.177], [-4.654, 8.072, -7.177], [1.562, 2.695, -7.152], [-4.657, 8.072, -5.269], [-3.102, 10.757, -5.269], [1.556, 8.07, -5.269], [-1.557, 8.066, -5.275], [3.101, 5.38, -5.271], [0.0, 5.383, -5.268], [-0.002, -0.005, -5.271], [1.557, 2.692, -5.256], [-1.552, 11.654, -4.682], [1.552, 0.893, -4.685], [-0.002, 8.964, -4.69], [-3.106, 8.965, -4.683], [1.552, 6.277, -4.682], [-1.553, 6.277, -4.682], [3.109, 3.588, -4.68], [-0.003, 3.587, -4.685], [-1.553, 11.656, -2.781], [1.553, 0.897, -2.781], [0.0, 8.966, -2.781], [-3.106, 8.966, -2.781], [1.553, 6.276, -2.781], [-1.553, 6.276, -2.781], [3.106, 3.586, -2.781], [0.0, 3.586, -2.781], [-4.659, 8.069, -2.193], [-3.106, 10.759, -2.193], [1.553, 8.069, -2.193], [-1.553, 8.069, -2.193], [3.106, 5.38, -2.193], [0.0, 5.38, -2.193], [0.0, 0.0, -2.193], [1.553, 2.69, -2.193], [-4.659, 8.069, -0.294], [-3.106, 10.759, -0.294], [1.553, 8.069, -0.294], [-1.553, 8.069, -0.294], [3.106, 5.38, -0.294], [0.0, 5.38, -0.294], [0.0, 0.0, -0.294], [1.553, 2.69, -0.294], [-1.553, 11.656, 0.294], [1.553, 0.897, 0.294], [0.0, 8.966, 0.294], [-3.106, 8.966, 0.294], [1.553, 6.276, 0.294], [-1.553, 6.276, 0.294], [3.106, 3.586, 0.294], [0.0, 3.586, 0.294], [-1.553, 11.656, 2.193], [1.553, 0.897, 2.193], [0.0, 8.966, 2.193], [-3.106, 8.966, 2.193], [1.553, 6.276, 2.193], [-1.553, 6.276, 2.193], [3.106, 3.586, 2.193], [0.0, 3.586, 2.193], [-4.659, 8.069, 2.781], [-3.106, 10.759, 2.781], [1.553, 8.069, 2.781], [-1.553, 8.069, 2.781], [3.106, 5.38, 2.781], [0.0, 5.38, 2.781], [0.0, 0.0, 2.781], [1.553, 2.69, 2.781], [-4.651, 8.061, 4.668], [-3.097, 10.755, 4.663], [1.552, 8.068, 4.682], [-1.556, 8.056, 4.688], [3.103, 5.39, 4.668], [-0.013, 5.382, 4.688], [0.01, 0.005, 4.657], [1.555, 2.698, 4.663], [-1.544, 11.662, 5.263], [1.564, 0.902, 5.263], [-0.006, 8.962, 5.286], [-3.112, 8.971, 5.286], [1.548, 6.272, 5.286], [-1.567, 6.267, 5.323], [3.117, 3.589, 5.263], [0.002, 3.578, 5.286], [3.132, 3.608, 7.126], [-1.521, 11.667, 7.126], [1.594, 0.92, 7.128], [-3.105, 8.969, 7.172], [0.003, 3.585, 7.173], [-0.02, 8.935, 7.175], [1.517, 6.274, 7.176], [-1.594, 6.252, 7.256], [0.044, 0.025, 7.755], [1.606, 2.698, 7.76], [-3.072, 10.8, 7.759], [-0.003, 5.346, 7.783], [-1.582, 8.082, 7.783], [3.092, 5.375, 7.782], [-0.011, 10.748, 7.78], [1.487, 8.031, 7.845], [0.069, 0.038, 9.597], [1.69, 2.77, 9.609], [-2.968, 10.836, 9.609], [0.001, 10.691, 9.644], [3.049, 5.412, 9.646], [-1.637, 8.002, 9.68], [-0.098, 5.338, 9.68], [1.493, 8.033, 9.804], [-1.617, 6.237, 10.143], [-3.179, 9.057, 10.217], [0.044, 3.476, 10.218], [1.474, 6.175, 10.392], [-0.127, 8.946, 10.392], [-1.47, 11.753, 10.37], [3.233, 3.608, 10.371], [1.672, 0.965, 10.366], [0.103, 1.981, 11.834], [-4.444, 9.849, 11.834], [3.325, 1.922, 12.451], [1.291, 5.674, 12.506], [-0.649, 9.037, 12.506], [-3.056, 7.767, 12.994], [-1.013, 4.224, 12.997], [1.419, 7.989, 14.049], [-0.845, 6.68, 14.061], [-2.969, 10.277, 14.047], [1.205, 3.047, 14.05], [3.422, 4.368, 14.101], [-0.716, 11.531, 14.102], [-5.191, 11.346, 15.365], [-2.863, 12.692, 15.452], [1.276, 5.554, 15.559], [-0.76, 9.08, 15.557], [-3.115, 7.782, 15.628], [-1.026, 4.164, 15.632], [1.173, 3.037, 16.96], [-0.906, 6.645, 17.017], [-2.993, 10.252, 16.957], [3.507, 4.383, 16.974], [1.431, 7.994, 17.011], [-0.66, 11.601, 16.971], [-1.028, 4.168, 18.449], [-3.114, 7.78, 18.443], [-5.179, 11.355, 18.362], [1.301, 5.509, 18.419], [-0.788, 9.126, 18.41], [-2.851, 12.698, 18.432], [3.496, 4.398, 19.839], [1.422, 7.987, 19.846], [-0.655, 11.586, 19.83], [1.167, 3.052, 19.839], [-0.904, 6.644, 19.85], [-2.982, 10.24, 19.829], [1.296, 5.514, 21.306], [-0.78, 9.119, 21.283], [-2.855, 12.703, 21.299], [-1.038, 4.174, 21.354], [-3.109, 7.768, 21.341], [-5.184, 11.356, 21.325]]}, "structure_relaxed_in_r2scan": {"lattice_angstrom": [[4.659, 2.69, 0.0], [-6.212, 10.759, 0.0], [4.115, -4.186, 37.979]], "species": ["Pt", "Pt", "Pt", "Pt", "Pt", "Pt", "Pt", "Pt", "Pt", "Zr", "Zr", "Zr", "Pt", "Pt", "Pt", "Pt", "Pt", "Pt", "Al", "Al", "Al", "Al", "Al", "Al", "Al", "Al", "N", "N", "N", "N", "N", "N", "N", "N", "Al", "Al", "Al", "Al", "Al", "Al", "Al", "Al", "N", "N", "N", "N", "N", "N", "N", "N", "Al", "Al", "Al", "Al", "Al", "Al", "Al", "Al", "N", "N", "N", "N", "N", "N", "N", "N", "Al", "Al", "Al", "Al", "Al", "Al", "Al", "Al", "N", "N", "N", "N", "N", "N", "N", "N", "Al", "Al", "Al", "Al", "Al", "Al", "Al", "Al", "N", "N", "N", "N", "N", "N", "N", "N", "Al", "Al", "Al", "Al", "Al", "Al", "Al", "Al", "N", "N", "N", "N", "N", "N", "N", "N", "Al", "Al", "Al", "Al", "Al", "Al", "Al", "Al", "N", "N", "N", "N", "N", "N", "N", "N", "Al", "Al", "Al", "Al", "Al", "Al", "Al", "Al", "N", "N", "N", "N", "N", "N", "N", "N", "Al", "Al", "Al", "Al", "Al", "Al", "Al", "Al", "N", "N", "N", "N", "N", "N", "N", "N", "Zr", "Zr", "Zr", "Zr", "Zr", "Pt", "Pt", "Pt", "Pt", "Pt", "Pt", "Pt", "Pt", "Zr", "Pt", "Pt", "Pt", "Zr", "Zr", "Pt", "Pt", "Pt", "Pt", "Pt", "Pt", "Pt", "Pt", "Pt", "Zr", "Zr", "Zr", "Pt", "Pt", "Pt", "Pt", "Pt", "Pt", "Pt", "Pt", "Pt", "Zr", "Zr", "Zr"], "cartesian_positions_angstrom": [[-0.876, 3.668, -15.385], [-5.014, 10.84, -15.377], [-0.612, 8.594, -15.366], [-2.688, 12.173, -15.36], [1.444, 5.016, -15.365], [-2.938, 7.25, -15.36], [3.66, 3.895, -13.916], [1.591, 7.443, -13.89], [-0.512, 11.083, -13.875], [1.326, 2.549, -13.738], [-2.815, 9.704, -13.702], [-0.754, 6.136, -13.702], [-5.04, 10.831, -12.548], [-0.898, 3.649, -12.55], [-0.61, 8.595, -12.55], [-2.73, 12.25, -12.479], [-3.008, 7.212, -12.497], [1.486, 4.942, -12.476], [1.582, 2.71, -10.316], [0.033, 5.303, -10.332], [-3.155, 10.824, -10.333], [-4.614, 8.038, -10.315], [-3.111, 5.435, -10.314], [-1.595, 8.042, -10.329], [-1.538, 13.421, -10.264], [3.091, 5.407, -10.262], [1.535, 6.325, -9.684], [-1.52, 11.615, -9.684], [3.124, 3.597, -9.68], [-3.115, 9.013, -9.697], [-1.516, 6.243, -9.694], [-0.013, 8.959, -9.65], [1.535, 0.94, -9.624], [0.028, 3.551, -9.619], [1.546, 6.289, -7.777], [-3.107, 8.979, -7.79], [-1.545, 11.643, -7.778], [-1.542, 6.268, -7.789], [3.108, 3.588, -7.769], [-0.004, 8.964, -7.759], [1.552, 0.908, -7.745], [0.009, 3.58, -7.742], [-1.554, 13.442, -7.173], [-1.56, 8.065, -7.183], [3.099, 5.382, -7.172], [-3.102, 10.762, -7.168], [0.005, 5.382, -7.166], [-3.101, 5.386, -7.172], [-4.651, 8.071, -7.172], [1.563, 2.695, -7.146], [-4.656, 8.071, -5.277], [-3.102, 10.758, -5.275], [1.556, 8.072, -5.277], [-1.556, 8.068, -5.283], [3.103, 5.381, -5.275], [0.001, 5.383, -5.274], [-0.0, -0.003, -5.275], [1.557, 2.692, -5.262], [-1.551, 11.655, -4.675], [1.554, 0.895, -4.675], [-0.001, 8.965, -4.68], [-3.104, 8.966, -4.675], [1.553, 6.279, -4.674], [-1.552, 6.278, -4.675], [3.11, 3.589, -4.671], [-0.001, 3.588, -4.675], [-1.553, 11.656, -2.781], [1.553, 0.897, -2.781], [0.0, 8.966, -2.781], [-3.106, 8.966, -2.781], [1.553, 6.276, -2.781], [-1.553, 6.276, -2.781], [3.106, 3.586, -2.781], [0.0, 3.586, -2.781], [-4.659, 8.069, -2.193], [-3.106, 10.759, -2.193], [1.553, 8.069, -2.193], [-1.553, 8.069, -2.193], [3.106, 5.38, -2.193], [0.0, 5.38, -2.193], [0.0, 0.0, -2.193], [1.553, 2.69, -2.193], [-4.659, 8.069, -0.294], [-3.106, 10.759, -0.294], [1.553, 8.069, -0.294], [-1.553, 8.069, -0.294], [3.106, 5.38, -0.294], [0.0, 5.38, -0.294], [0.0, 0.0, -0.294], [1.553, 2.69, -0.294], [-1.553, 11.656, 0.294], [1.553, 0.897, 0.294], [0.0, 8.966, 0.294], [-3.106, 8.966, 0.294], [1.553, 6.276, 0.294], [-1.553, 6.276, 0.294], [3.106, 3.586, 0.294], [0.0, 3.586, 0.294], [-1.553, 11.656, 2.193], [1.553, 0.897, 2.193], [0.0, 8.966, 2.193], [-3.106, 8.966, 2.193], [1.553, 6.276, 2.193], [-1.553, 6.276, 2.193], [3.106, 3.586, 2.193], [0.0, 3.586, 2.193], [-4.659, 8.069, 2.781], [-3.106, 10.759, 2.781], [1.553, 8.069, 2.781], [-1.553, 8.069, 2.781], [3.106, 5.38, 2.781], [0.0, 5.38, 2.781], [0.0, 0.0, 2.781], [1.553, 2.69, 2.781], [-4.653, 8.061, 4.672], [-3.098, 10.754, 4.666], [1.552, 8.068, 4.687], [-1.558, 8.054, 4.693], [3.101, 5.389, 4.672], [-0.015, 5.383, 4.693], [0.008, 0.005, 4.658], [1.553, 2.699, 4.666], [-1.546, 11.663, 5.256], [1.563, 0.902, 5.253], [-0.007, 8.963, 5.278], [-3.113, 8.971, 5.281], [1.547, 6.272, 5.278], [-1.567, 6.268, 5.321], [3.116, 3.589, 5.256], [0.001, 3.578, 5.281], [3.13, 3.607, 7.129], [-1.523, 11.666, 7.128], [1.591, 0.918, 7.124], [-3.106, 8.965, 7.18], [-0.001, 3.586, 7.18], [-0.021, 8.934, 7.176], [1.515, 6.274, 7.176], [-1.593, 6.253, 7.274], [0.045, 0.026, 7.739], [1.602, 2.695, 7.736], [-3.077, 10.799, 7.736], [-0.002, 5.348, 7.774], [-1.581, 8.084, 7.774], [3.088, 5.373, 7.764], [-0.014, 10.746, 7.764], [1.485, 8.03, 7.827], [0.073, 0.042, 9.598], [1.671, 2.767, 9.595], [-2.98, 10.823, 9.595], [-0.003, 10.704, 9.644], [3.057, 5.404, 9.645], [-1.638, 8.011, 9.69], [-0.093, 5.335, 9.69], [1.494, 8.035, 9.806], [-1.613, 6.242, 10.112], [-3.178, 9.05, 10.182], [0.037, 3.482, 10.182], [1.486, 6.18, 10.375], [-0.117, 8.956, 10.375], [-1.49, 11.755, 10.33], [3.223, 3.591, 10.33], [1.682, 0.971, 10.34], [0.12, 1.958, 11.837], [-4.455, 9.883, 11.837], [3.391, 1.957, 12.327], [1.297, 5.713, 12.499], [-0.614, 9.024, 12.499], [-3.035, 7.773, 12.96], [-0.997, 4.243, 12.96], [1.43, 7.997, 14.013], [-0.846, 6.683, 14.056], [-2.974, 10.306, 13.993], [1.228, 3.03, 13.992], [3.431, 4.376, 14.059], [-0.706, 11.541, 14.057], [-5.188, 11.35, 15.402], [-2.864, 12.692, 15.393], [1.291, 5.55, 15.516], [-0.758, 9.1, 15.515], [-3.097, 7.78, 15.602], [-1.022, 4.185, 15.603], [1.176, 3.043, 16.896], [-0.894, 6.655, 16.978], [-2.988, 10.256, 16.897], [3.508, 4.389, 16.92], [1.435, 8.0, 16.964], [-0.656, 11.602, 16.916], [-1.024, 4.173, 18.4], [-3.106, 7.784, 18.396], [-5.175, 11.358, 18.31], [1.307, 5.516, 18.392], [-0.778, 9.131, 18.39], [-2.846, 12.703, 18.388], [3.502, 4.398, 19.782], [1.427, 7.991, 19.792], [-0.653, 11.595, 19.773], [1.176, 3.053, 19.77], [-0.897, 6.648, 19.793], [-2.981, 10.253, 19.766], [1.303, 5.521, 21.232], [-0.772, 9.124, 21.222], [-2.846, 12.706, 21.222], [-1.029, 4.182, 21.313], [-3.103, 7.774, 21.302], [-5.173, 11.358, 21.291]]}}, {"contact_face": "(100)", "contact_strains_percent": [-1.7, -5.4], "area_angstrom2": 75.2, "formula": "Al81N81Pt56Zr20", "electron_barrier_eV": 2.35, "hole_barrier_eV": 3.26, "interface_energy_J_per_m2": 2.08, "rough_electron_barrier_at_the_opposite_face_eV": 3.28, "k_mesh": [6, 2, 1], "largest_force_eV_per_angstrom": 0.03, "relaxation_settled": true, "thickest_mixed_layer_angstrom": 0.0, "contact_atoms": 76, "contact_atoms_over_3.6_angstrom_from_the_semiconductors": 57, "structure_from_the_learned_potential": {"lattice_angstrom": [[4.659, 2.69, 0.0], [-9.318, 10.759, 0.0], [4.258, -3.313, 39.311]], "species": ["Zr", "Zr", "Zr", "Zr", "Pt", "Zr", "Pt", "Pt", "Pt", "Pt", "Pt", "Pt", "Pt", "Pt", "Pt", "Pt", "Pt", "Al", "Al", "Al", "Al", "Al", "Al", "Al", "Al", "Al", "N", "N", "N", "N", "N", "N", "N", "N", "N", "Al", "Al", "Al", "Al", "Al", "Al", "Al", "Al", "Al", "N", "N", "N", "N", "N", "N", "N", "N", "N", "Al", "Al", "Al", "Al", "Al", "Al", "Al", "Al", "Al", "N", "N", "N", "N", "N", "N", "N", "N", "N", "Al", "Al", "Al", "Al", "Al", "Al", "Al", "Al", "Al", "N", "N", "N", "N", "N", "N", "N", "N", "N", "Al", "Al", "Al", "Al", "Al", "Al", "Al", "Al", "Al", "N", "N", "N", "N", "N", "N", "N", "N", "N", "Al", "Al", "Al", "Al", "Al", "Al", "Al", "Al", "Al", "N", "N", "N", "N", "N", "N", "N", "N", "N", "Al", "Al", "Al", "Al", "Al", "Al", "Al", "Al", "Al", "N", "N", "N", "N", "N", "N", "N", "N", "N", "Al", "Al", "Al", "Al", "Al", "Al", "Al", "Al", "Al", "N", "N", "N", "N", "N", "N", "N", "N", "N", "Al", "Al", "Al", "Al", "Al", "Al", "Al", "Al", "Al", "N", "N", "N", "N", "N", "N", "N", "N", "N", "Zr", "Zr", "Zr", "Zr", "Pt", "Pt", "Zr", "Pt", "Pt", "Pt", "Pt", "Pt", "Pt", "Pt", "Pt", "Pt", "Pt", "Pt", "Pt", "Pt", "Pt", "Pt", "Pt", "Pt", "Zr", "Zr", "Zr", "Zr", "Zr", "Pt", "Pt", "Pt", "Pt", "Pt", "Pt", "Pt", "Pt", "Pt", "Pt", "Pt", "Pt", "Pt", "Pt", "Pt", "Zr", "Zr", "Zr", "Zr", "Zr", "Pt", "Pt", "Pt", "Pt", "Pt", "Pt", "Pt", "Pt", "Pt", "Pt"], "cartesian_positions_angstrom": [[0.007, 4.704, -14.544], [-3.685, 5.671, -14.521], [-0.92, 1.074, -14.466], [-6.465, 10.715, -14.46], [-5.008, 8.19, -14.61], [-2.668, 9.488, -14.454], [-4.152, 12.035, -14.546], [-0.252, 6.475, -12.576], [-2.261, 4.605, -12.576], [-8.33, 11.223, -12.55], [-0.22, 2.832, -12.541], [-5.504, 6.391, -12.533], [1.895, 4.49, -12.542], [-6.905, 8.755, -12.555], [-3.005, 7.456, -12.532], [3.203, 1.937, -12.495], [-4.563, 10.042, -12.494], [1.579, 2.664, -10.397], [-4.676, 8.091, -10.378], [-6.21, 10.741, -10.336], [-3.089, 5.413, -10.272], [-1.554, 2.7, -10.261], [0.029, 5.389, -10.262], [-1.562, 8.06, -10.267], [-3.151, 10.753, -10.258], [-4.678, 13.421, -10.234], [0.027, 3.586, -9.704], [-7.761, 11.642, -9.688], [-4.652, 6.292, -9.691], [3.097, 3.593, -9.68], [-6.225, 8.959, -9.678], [-3.12, 8.956, -9.676], [-3.088, 3.61, -9.66], [-1.528, 6.277, -9.651], [-4.69, 11.647, -9.644], [0.015, 3.581, -7.763], [-7.762, 11.653, -7.759], [-4.66, 6.289, -7.759], [-6.216, 8.964, -7.755], [3.1, 3.585, -7.753], [-3.115, 8.961, -7.754], [-3.098, 3.596, -7.739], [-1.544, 6.279, -7.737], [-4.672, 11.648, -7.733], [-1.544, 2.692, -7.186], [-0.003, 0.001, -7.182], [1.555, 2.685, -7.178], [0.01, 5.373, -7.18], [-3.111, 10.755, -7.177], [-1.551, 8.075, -7.181], [-3.107, 5.388, -7.177], [-4.664, 8.071, -7.172], [-6.222, 10.752, -7.167], [-6.216, 10.756, -5.262], [-4.66, 8.07, -5.265], [-3.106, 10.757, -5.267], [-3.106, 5.382, -5.265], [-1.551, 8.073, -5.268], [-1.548, 2.69, -5.27], [0.004, 5.377, -5.267], [-0.0, 0.001, -5.269], [1.554, 2.688, -5.267], [1.55, 0.896, -4.683], [-6.214, 8.964, -4.682], [-4.661, 11.655, -4.688], [-4.658, 6.276, -4.684], [-3.106, 8.964, -4.685], [-3.103, 3.586, -4.689], [-1.551, 6.277, -4.689], [3.105, 3.587, -4.687], [0.002, 3.586, -4.685], [1.553, 0.897, -2.781], [-6.212, 8.966, -2.781], [-4.659, 11.656, -2.781], [-4.659, 6.276, -2.781], [-3.106, 8.966, -2.781], [-3.106, 3.586, -2.781], [-1.553, 6.276, -2.781], [3.106, 3.586, -2.781], [0.0, 3.586, -2.781], [-6.212, 10.759, -2.193], [-4.659, 8.069, -2.193], [-3.106, 10.759, -2.193], [-3.106, 5.38, -2.193], [-1.553, 8.069, -2.193], [-1.553, 2.69, -2.193], [0.0, 5.38, -2.193], [0.0, 0.0, -2.193], [1.553, 2.69, -2.193], [-6.212, 10.759, -0.294], [-4.659, 8.069, -0.294], [-3.106, 10.759, -0.294], [-3.106, 5.38, -0.294], [-1.553, 8.069, -0.294], [-1.553, 2.69, -0.294], [0.0, 5.38, -0.294], [0.0, 0.0, -0.294], [1.553, 2.69, -0.294], [1.553, 0.897, 0.294], [-6.212, 8.966, 0.294], [-4.659, 11.656, 0.294], [-4.659, 6.276, 0.294], [-3.106, 8.966, 0.294], [-3.106, 3.586, 0.294], [-1.553, 6.276, 0.294], [3.106, 3.586, 0.294], [0.0, 3.586, 0.294], [1.553, 0.897, 2.193], [-6.212, 8.966, 2.193], [-4.659, 11.656, 2.193], [-4.659, 6.276, 2.193], [-3.106, 8.966, 2.193], [-3.106, 3.586, 2.193], [-1.553, 6.276, 2.193], [3.106, 3.586, 2.193], [0.0, 3.586, 2.193], [-6.212, 10.759, 2.781], [-4.659, 8.069, 2.781], [-3.106, 10.759, 2.781], [-3.106, 5.38, 2.781], [-1.553, 8.069, 2.781], [-1.553, 2.69, 2.781], [0.0, 5.38, 2.781], [0.0, 0.0, 2.781], [1.553, 2.69, 2.781], [-6.208, 10.755, 4.675], [-4.662, 8.072, 4.675], [-3.106, 10.764, 4.675], [-3.102, 5.376, 4.673], [-1.551, 8.068, 4.671], [-1.554, 2.694, 4.673], [0.002, 5.38, 4.673], [0.001, -0.005, 4.674], [1.553, 2.692, 4.671], [1.556, 0.897, 5.267], [-6.215, 8.965, 5.296], [-4.661, 11.652, 5.296], [-4.654, 6.274, 5.271], [-3.104, 8.968, 5.267], [-3.11, 3.584, 5.294], [-1.55, 6.272, 5.284], [3.107, 3.591, 5.271], [-0.002, 3.589, 5.284], [-7.757, 11.652, 7.144], [-3.105, 8.974, 7.143], [3.113, 3.602, 7.149], [-4.642, 6.275, 7.149], [-0.008, 3.593, 7.169], [-1.552, 6.266, 7.168], [1.548, 6.272, 7.188], [-4.667, 11.648, 7.194], [-6.223, 8.963, 7.193], [-4.642, 8.066, 7.753], [0.005, 0.017, 7.754], [1.557, 2.691, 7.751], [-1.549, 8.072, 7.751], [-1.551, 2.696, 7.792], [-3.099, 5.376, 7.791], [-3.116, 10.741, 7.805], [-6.232, 10.759, 7.805], [-0.008, 5.375, 7.822], [1.601, 2.713, 9.606], [-1.507, 8.097, 9.606], [-4.617, 8.056, 9.624], [0.01, 0.04, 9.624], [-1.554, 2.694, 9.687], [-3.101, 5.373, 9.686], [-3.128, 10.73, 9.714], [-6.247, 10.752, 9.714], [-0.02, 5.365, 9.72], [-6.183, 8.913, 10.212], [-4.689, 11.704, 10.211], [3.12, 3.594, 10.215], [-4.642, 6.28, 10.212], [1.547, 6.271, 10.286], [-3.079, 8.912, 10.33], [1.52, 0.943, 10.332], [0.026, 3.553, 10.337], [-1.567, 6.312, 10.337], [0.474, 2.577, 12.234], [-2.187, 7.188, 12.233], [-6.0, 8.556, 12.293], [-4.904, 12.041, 12.294], [-4.604, 6.023, 12.409], [2.91, 3.767, 12.412], [1.498, 6.237, 12.447], [-3.511, 9.648, 12.491], [-7.375, 10.966, 12.491], [-0.371, 6.779, 14.351], [1.03, 4.35, 14.357], [-1.29, 3.019, 14.362], [-2.685, 5.436, 14.357], [-3.128, 11.64, 14.449], [-5.457, 10.294, 14.451], [0.103, 0.624, 14.508], [-4.062, 7.841, 14.504], [2.437, 1.981, 14.517], [-1.722, 9.183, 14.515], [-3.613, 9.77, 16.546], [-4.518, 5.953, 16.548], [2.899, 3.859, 16.557], [-7.317, 10.805, 16.549], [-0.819, 4.901, 16.447], [-5.918, 8.379, 16.532], [-2.214, 7.336, 16.524], [0.59, 2.474, 16.531], [-5.015, 12.194, 16.531], [1.507, 6.244, 16.482], [-4.067, 7.869, 18.606], [-0.341, 6.781, 18.566], [2.449, 1.947, 18.615], [-3.14, 11.63, 18.619], [-1.282, 3.032, 18.579], [-5.467, 10.285, 18.619], [-1.74, 9.209, 18.606], [1.044, 4.373, 18.58], [0.12, 0.6, 18.615], [-2.667, 5.436, 18.566], [-3.603, 9.749, 20.694], [-4.528, 5.984, 20.634], [2.915, 3.824, 20.667], [-7.341, 10.819, 20.68], [-0.81, 4.912, 20.629], [-5.938, 8.406, 20.693], [-2.2, 7.33, 20.695], [0.583, 2.483, 20.68], [-5.006, 12.156, 20.709], [1.519, 6.251, 20.673], [-4.075, 7.896, 22.752], [-0.329, 6.801, 22.713], [2.435, 1.928, 22.795], [-3.161, 11.634, 22.814], [-1.266, 3.002, 22.718], [-5.486, 10.283, 22.788], [-1.745, 9.242, 22.754], [1.076, 4.33, 22.726], [0.104, 0.577, 22.789], [-2.663, 5.453, 22.719]]}, "structure_relaxed_in_r2scan": {"lattice_angstrom": [[4.659, 2.69, 0.0], [-9.318, 10.759, 0.0], [4.283, -3.288, 39.371]], "species": ["Zr", "Zr", "Zr", "Zr", "Pt", "Zr", "Pt", "Pt", "Pt", "Pt", "Pt", "Pt", "Pt", "Pt", "Pt", "Pt", "Pt", "Al", "Al", "Al", "Al", "Al", "Al", "Al", "Al", "Al", "N", "N", "N", "N", "N", "N", "N", "N", "N", "Al", "Al", "Al", "Al", "Al", "Al", "Al", "Al", "Al", "N", "N", "N", "N", "N", "N", "N", "N", "N", "Al", "Al", "Al", "Al", "Al", "Al", "Al", "Al", "Al", "N", "N", "N", "N", "N", "N", "N", "N", "N", "Al", "Al", "Al", "Al", "Al", "Al", "Al", "Al", "Al", "N", "N", "N", "N", "N", "N", "N", "N", "N", "Al", "Al", "Al", "Al", "Al", "Al", "Al", "Al", "Al", "N", "N", "N", "N", "N", "N", "N", "N", "N", "Al", "Al", "Al", "Al", "Al", "Al", "Al", "Al", "Al", "N", "N", "N", "N", "N", "N", "N", "N", "N", "Al", "Al", "Al", "Al", "Al", "Al", "Al", "Al", "Al", "N", "N", "N", "N", "N", "N", "N", "N", "N", "Al", "Al", "Al", "Al", "Al", "Al", "Al", "Al", "Al", "N", "N", "N", "N", "N", "N", "N", "N", "N", "Al", "Al", "Al", "Al", "Al", "Al", "Al", "Al", "Al", "N", "N", "N", "N", "N", "N", "N", "N", "N", "Zr", "Zr", "Zr", "Zr", "Pt", "Pt", "Zr", "Pt", "Pt", "Pt", "Pt", "Pt", "Pt", "Pt", "Pt", "Pt", "Pt", "Pt", "Pt", "Pt", "Pt", "Pt", "Pt", "Pt", "Zr", "Zr", "Zr", "Zr", "Zr", "Pt", "Pt", "Pt", "Pt", "Pt", "Pt", "Pt", "Pt", "Pt", "Pt", "Pt", "Pt", "Pt", "Pt", "Pt", "Zr", "Zr", "Zr", "Zr", "Zr", "Pt", "Pt", "Pt", "Pt", "Pt", "Pt", "Pt", "Pt", "Pt", "Pt"], "cartesian_positions_angstrom": [[-0.012, 4.687, -14.601], [-3.705, 5.66, -14.583], [-0.942, 1.046, -14.517], [-6.501, 10.681, -14.486], [-5.046, 8.165, -14.663], [-2.714, 9.461, -14.489], [-4.188, 11.996, -14.599], [-0.43, 6.342, -12.592], [-2.467, 4.506, -12.59], [-8.368, 11.247, -12.598], [-0.315, 2.839, -12.58], [-5.546, 6.311, -12.588], [1.858, 4.397, -12.554], [-6.939, 8.705, -12.612], [-3.094, 7.464, -12.546], [3.198, 1.904, -12.523], [-4.6, 10.011, -12.507], [1.594, 2.648, -10.397], [-4.673, 8.113, -10.382], [-6.188, 10.747, -10.339], [-3.092, 5.416, -10.285], [-1.557, 2.674, -10.262], [0.025, 5.39, -10.276], [-1.583, 8.077, -10.282], [-3.161, 10.751, -10.283], [-4.678, 13.422, -10.252], [0.028, 3.58, -9.71], [-7.759, 11.637, -9.677], [-4.656, 6.296, -9.696], [3.101, 3.583, -9.653], [-6.232, 8.959, -9.671], [-3.122, 8.968, -9.645], [-3.089, 3.605, -9.664], [-1.533, 6.282, -9.653], [-4.678, 11.659, -9.623], [0.018, 3.579, -7.785], [-7.76, 11.65, -7.772], [-4.66, 6.294, -7.782], [-6.218, 8.965, -7.771], [3.104, 3.58, -7.758], [-3.115, 8.968, -7.76], [-3.096, 3.598, -7.76], [-1.543, 6.283, -7.757], [-4.667, 11.652, -7.742], [-1.543, 2.694, -7.182], [0.001, 0.004, -7.165], [1.554, 2.684, -7.17], [0.012, 5.374, -7.182], [-3.108, 10.759, -7.16], [-1.548, 8.076, -7.175], [-3.106, 5.391, -7.177], [-4.665, 8.072, -7.165], [-6.218, 10.753, -7.159], [-6.214, 10.757, -5.268], [-4.661, 8.071, -5.271], [-3.105, 10.759, -5.268], [-3.106, 5.385, -5.276], [-1.55, 8.074, -5.275], [-1.548, 2.692, -5.278], [0.004, 5.378, -5.278], [0.001, 0.002, -5.27], [1.554, 2.688, -5.273], [1.553, 0.898, -4.674], [-6.212, 8.965, -4.673], [-4.66, 11.657, -4.677], [-4.657, 6.277, -4.676], [-3.105, 8.964, -4.677], [-3.103, 3.588, -4.684], [-1.549, 6.277, -4.683], [3.105, 3.59, -4.68], [0.002, 3.588, -4.679], [1.553, 0.897, -2.781], [-6.212, 8.966, -2.781], [-4.659, 11.656, -2.781], [-4.659, 6.276, -2.781], [-3.106, 8.966, -2.781], [-3.106, 3.586, -2.781], [-1.553, 6.276, -2.781], [3.106, 3.586, -2.781], [0.0, 3.586, -2.781], [-6.212, 10.759, -2.193], [-4.659, 8.069, -2.193], [-3.106, 10.759, -2.193], [-3.106, 5.38, -2.193], [-1.553, 8.069, -2.193], [-1.553, 2.69, -2.193], [0.0, 5.38, -2.193], [0.0, 0.0, -2.193], [1.553, 2.69, -2.193], [-6.212, 10.759, -0.294], [-4.659, 8.069, -0.294], [-3.106, 10.759, -0.294], [-3.106, 5.38, -0.294], [-1.553, 8.069, -0.294], [-1.553, 2.69, -0.294], [0.0, 5.38, -0.294], [0.0, 0.0, -0.294], [1.553, 2.69, -0.294], [1.553, 0.897, 0.294], [-6.212, 8.966, 0.294], [-4.659, 11.656, 0.294], [-4.659, 6.276, 0.294], [-3.106, 8.966, 0.294], [-3.106, 3.586, 0.294], [-1.553, 6.276, 0.294], [3.106, 3.586, 0.294], [0.0, 3.586, 0.294], [1.553, 0.897, 2.193], [-6.212, 8.966, 2.193], [-4.659, 11.656, 2.193], [-4.659, 6.276, 2.193], [-3.106, 8.966, 2.193], [-3.106, 3.586, 2.193], [-1.553, 6.276, 2.193], [3.106, 3.586, 2.193], [0.0, 3.586, 2.193], [-6.212, 10.759, 2.781], [-4.659, 8.069, 2.781], [-3.106, 10.759, 2.781], [-3.106, 5.38, 2.781], [-1.553, 8.069, 2.781], [-1.553, 2.69, 2.781], [0.0, 5.38, 2.781], [0.0, 0.0, 2.781], [1.553, 2.69, 2.781], [-6.208, 10.756, 4.677], [-4.66, 8.07, 4.679], [-3.107, 10.763, 4.677], [-3.103, 5.374, 4.68], [-1.55, 8.066, 4.677], [-1.556, 2.695, 4.68], [0.001, 5.38, 4.678], [-0.0, -0.001, 4.679], [1.552, 2.693, 4.677], [1.557, 0.898, 5.259], [-6.213, 8.964, 5.277], [-4.66, 11.656, 5.277], [-4.654, 6.272, 5.266], [-3.102, 8.968, 5.259], [-3.11, 3.583, 5.29], [-1.55, 6.272, 5.28], [3.104, 3.593, 5.267], [-0.002, 3.59, 5.28], [-7.756, 11.651, 7.148], [-3.105, 8.976, 7.147], [3.109, 3.602, 7.158], [-4.643, 6.27, 7.158], [-0.007, 3.592, 7.179], [-1.55, 6.266, 7.179], [1.547, 6.272, 7.196], [-4.665, 11.652, 7.182], [-6.217, 8.962, 7.182], [-4.643, 8.062, 7.73], [0.003, 0.016, 7.73], [1.555, 2.687, 7.74], [-1.554, 8.072, 7.739], [-1.552, 2.699, 7.781], [-3.097, 5.375, 7.78], [-3.113, 10.753, 7.773], [-6.221, 10.755, 7.773], [-0.007, 5.375, 7.818], [1.598, 2.693, 9.613], [-1.528, 8.106, 9.612], [-4.616, 8.051, 9.613], [0.006, 0.046, 9.614], [-1.552, 2.69, 9.693], [-3.105, 5.379, 9.692], [-3.131, 10.747, 9.693], [-6.234, 10.743, 9.693], [-0.023, 5.366, 9.74], [-6.178, 8.908, 10.19], [-4.692, 11.714, 10.19], [3.112, 3.595, 10.182], [-4.648, 6.276, 10.181], [1.552, 6.274, 10.287], [-3.101, 8.949, 10.268], [1.542, 0.908, 10.268], [0.029, 3.544, 10.322], [-1.574, 6.321, 10.32], [0.459, 2.634, 12.277], [-2.144, 7.15, 12.276], [-6.012, 8.555, 12.28], [-4.914, 12.033, 12.281], [-4.586, 6.023, 12.364], [2.924, 3.772, 12.366], [1.524, 6.256, 12.431], [-3.514, 9.625, 12.428], [-7.4, 10.972, 12.43], [-0.362, 6.775, 14.346], [1.026, 4.362, 14.345], [-1.285, 3.023, 14.367], [-2.676, 5.441, 14.36], [-3.14, 11.634, 14.404], [-5.47, 10.29, 14.403], [0.1, 0.616, 14.465], [-4.071, 7.846, 14.461], [2.434, 1.972, 14.474], [-1.73, 9.191, 14.469], [-3.619, 9.764, 16.523], [-4.533, 5.969, 16.527], [2.902, 3.845, 16.534], [-7.33, 10.808, 16.527], [-0.817, 4.903, 16.463], [-5.93, 8.389, 16.51], [-2.217, 7.337, 16.495], [0.587, 2.475, 16.502], [-5.017, 12.182, 16.512], [1.508, 6.248, 16.493], [-4.074, 7.867, 18.594], [-0.349, 6.785, 18.564], [2.443, 1.944, 18.6], [-3.145, 11.627, 18.61], [-1.285, 3.027, 18.576], [-5.473, 10.284, 18.611], [-1.746, 9.21, 18.595], [1.042, 4.37, 18.577], [0.114, 0.6, 18.602], [-2.675, 5.441, 18.565], [-3.607, 9.746, 20.68], [-4.534, 5.977, 20.636], [2.907, 3.824, 20.658], [-7.345, 10.817, 20.661], [-0.822, 4.917, 20.632], [-5.939, 8.399, 20.714], [-2.21, 7.333, 20.714], [0.576, 2.486, 20.701], [-5.011, 12.158, 20.717], [1.513, 6.251, 20.691], [-4.087, 7.899, 22.768], [-0.341, 6.799, 22.726], [2.434, 1.915, 22.806], [-3.16, 11.647, 22.833], [-1.272, 2.992, 22.734], [-5.479, 10.29, 22.802], [-1.765, 9.252, 22.777], [1.077, 4.325, 22.748], [0.097, 0.576, 22.801], [-2.676, 5.452, 22.736]]}}, {"contact_face": "(111)", "contact_strains_percent": [-5.4, -5.4], "area_angstrom2": 25.1, "formula": "Al27N27Pt18Zr7", "electron_barrier_eV": 2.67, "hole_barrier_eV": 2.94, "interface_energy_J_per_m2": 1.36, "rough_electron_barrier_at_the_opposite_face_eV": 3.14, "k_mesh": [6, 6, 1], "largest_force_eV_per_angstrom": 0.078, "relaxation_settled": true, "thickest_mixed_layer_angstrom": 0.0, "contact_atoms": 25, "contact_atoms_over_3.6_angstrom_from_the_semiconductors": 20, "structure_from_the_learned_potential": {"lattice_angstrom": [[4.659, 2.69, 0.0], [-4.659, 2.69, 0.0], [0.001, -1.8, 39.68]], "species": ["Pt", "Pt", "Pt", "Zr", "Zr", "Pt", "Pt", "Pt", "Al", "Al", "Al", "N", "N", "N", "Al", "Al", "Al", "N", "N", "N", "Al", "Al", "Al", "N", "N", "N", "Al", "Al", "Al", "N", "N", "N", "Al", "Al", "Al", "N", "N", "N", "Al", "Al", "Al", "N", "N", "N", "Al", "Al", "Al", "N", "N", "N", "Al", "Al", "Al", "N", "N", "N", "Al", "Al", "Al", "N", "N", "N", "Zr", "Pt", "Pt", "Pt", "Zr", "Zr", "Pt", "Pt", "Pt", "Pt", "Pt", "Pt", "Zr", "Pt", "Pt", "Pt", "Zr"], "cartesian_positions_angstrom": [[0.743, 2.256, -15.594], [-1.558, 3.592, -15.597], [0.748, 4.917, -15.594], [3.084, 3.588, -15.019], [-3.121, 3.589, -13.313], [1.507, 3.568, -12.666], [-0.791, 2.283, -12.67], [-0.756, 4.916, -12.664], [1.572, 2.732, -10.276], [4.614, 2.68, -10.277], [-1.523, 2.655, -10.277], [1.553, 0.896, -9.774], [0.001, 3.585, -9.642], [-1.552, 0.896, -9.612], [1.553, 0.896, -7.786], [-0.0, 3.586, -7.735], [-1.553, 0.896, -7.723], [-1.562, 2.698, -7.177], [0.012, 0.004, -7.177], [1.55, 2.676, -7.177], [-1.557, 2.694, -5.266], [0.006, 0.002, -5.266], [1.552, 2.683, -5.266], [1.553, 0.896, -4.678], [-1.553, 0.896, -4.691], [0.0, 3.586, -4.688], [1.553, 0.897, -2.781], [-1.553, 0.897, -2.781], [0.0, 3.586, -2.781], [-1.553, 2.69, -2.193], [0.0, 0.0, -2.193], [1.553, 2.69, -2.193], [-1.553, 2.69, -0.294], [0.0, 0.0, -0.294], [1.553, 2.69, -0.294], [1.553, 0.897, 0.294], [-1.553, 0.897, 0.294], [0.0, 3.586, 0.294], [1.553, 0.897, 2.193], [-1.553, 0.897, 2.193], [0.0, 3.586, 2.193], [-1.553, 2.69, 2.781], [0.0, 0.0, 2.781], [1.553, 2.69, 2.781], [-1.552, 2.688, 4.673], [0.002, 0.001, 4.673], [1.553, 2.691, 4.673], [1.556, 0.898, 5.281], [-1.552, 0.893, 5.281], [-0.002, 3.588, 5.281], [-3.097, 3.591, 7.165], [3.106, 3.577, 7.165], [-0.008, 3.592, 7.165], [1.536, 2.7, 7.777], [0.018, 0.01, 7.778], [-1.552, 2.67, 7.778], [1.47, 2.737, 9.656], [0.084, 0.049, 9.657], [-1.551, 2.593, 9.657], [-3.019, 3.636, 10.307], [-0.086, 3.636, 10.308], [3.107, 3.486, 10.309], [3.108, 1.793, 11.74], [-0.761, 3.106, 14.014], [-0.767, 0.479, 14.019], [1.513, 1.787, 14.012], [-3.112, 1.791, 14.614], [-1.567, 4.48, 16.334], [-3.899, 3.141, 16.901], [-1.56, 1.79, 16.907], [0.76, 3.13, 16.903], [2.318, 3.123, 19.246], [-0.028, 4.481, 19.241], [-2.339, 3.144, 19.247], [-0.016, 1.789, 19.43], [-0.803, 3.15, 21.712], [1.553, 1.787, 21.715], [3.854, 3.119, 21.713], [1.533, 4.478, 21.667]]}, "structure_relaxed_in_r2scan": {"lattice_angstrom": [[4.659, 2.69, 0.0], [-4.659, 2.69, 0.0], [0.011, -1.818, 39.583]], "species": ["Pt", "Pt", "Pt", "Zr", "Zr", "Pt", "Pt", "Pt", "Al", "Al", "Al", "N", "N", "N", "Al", "Al", "Al", "N", "N", "N", "Al", "Al", "Al", "N", "N", "N", "Al", "Al", "Al", "N", "N", "N", "Al", "Al", "Al", "N", "N", "N", "Al", "Al", "Al", "N", "N", "N", "Al", "Al", "Al", "N", "N", "N", "Al", "Al", "Al", "N", "N", "N", "Al", "Al", "Al", "N", "N", "N", "Zr", "Pt", "Pt", "Pt", "Zr", "Zr", "Pt", "Pt", "Pt", "Pt", "Pt", "Pt", "Zr", "Pt", "Pt", "Pt", "Zr"], "cartesian_positions_angstrom": [[0.73, 2.282, -15.536], [-1.562, 3.618, -15.548], [0.741, 4.933, -15.535], [3.077, 3.612, -15.065], [-3.121, 3.612, -13.29], [1.509, 3.582, -12.673], [-0.799, 2.312, -12.695], [-0.747, 4.945, -12.691], [1.559, 2.746, -10.285], [4.61, 2.663, -10.289], [-1.509, 2.656, -10.29], [1.552, 0.897, -9.778], [-0.002, 3.584, -9.618], [-1.55, 0.895, -9.614], [1.553, 0.896, -7.806], [-0.0, 3.586, -7.741], [-1.553, 0.896, -7.739], [-1.565, 2.697, -7.172], [0.012, 0.007, -7.172], [1.552, 2.675, -7.172], [-1.56, 2.693, -5.272], [0.006, 0.005, -5.272], [1.554, 2.681, -5.273], [1.553, 0.896, -4.669], [-1.554, 0.896, -4.683], [0.0, 3.587, -4.685], [1.553, 0.897, -2.781], [-1.553, 0.897, -2.781], [0.0, 3.586, -2.781], [-1.553, 2.69, -2.193], [0.0, 0.0, -2.193], [1.553, 2.69, -2.193], [-1.553, 2.69, -0.294], [0.0, 0.0, -0.294], [1.553, 2.69, -0.294], [1.553, 0.897, 0.294], [-1.553, 0.897, 0.294], [0.0, 3.586, 0.294], [1.553, 0.897, 2.193], [-1.553, 0.897, 2.193], [0.0, 3.586, 2.193], [-1.553, 2.69, 2.781], [0.0, 0.0, 2.781], [1.553, 2.69, 2.781], [-1.554, 2.688, 4.68], [0.002, -0.0, 4.68], [1.552, 2.691, 4.68], [1.555, 0.899, 5.27], [-1.552, 0.893, 5.27], [-0.003, 3.587, 5.27], [-3.096, 3.591, 7.169], [3.105, 3.575, 7.168], [-0.009, 3.592, 7.169], [1.535, 2.699, 7.756], [0.017, 0.011, 7.756], [-1.552, 2.67, 7.756], [1.472, 2.738, 9.652], [0.081, 0.046, 9.652], [-1.554, 2.595, 9.651], [-3.021, 3.636, 10.272], [-0.086, 3.634, 10.272], [3.107, 3.488, 10.274], [3.106, 1.788, 11.76], [-0.761, 3.106, 13.971], [-0.765, 0.482, 13.968], [1.51, 1.792, 13.967], [-3.112, 1.794, 14.537], [-1.569, 4.484, 16.282], [-3.903, 3.147, 16.828], [-1.557, 1.794, 16.837], [0.756, 3.13, 16.828], [2.32, 3.127, 19.182], [-0.029, 4.484, 19.178], [-2.339, 3.15, 19.182], [-0.015, 1.794, 19.346], [-0.804, 3.154, 21.65], [1.547, 1.791, 21.663], [3.851, 3.126, 21.649], [1.53, 4.483, 21.615]]}}], "notes_on_the_results": {"notes": ["the search could add or remove atoms at the chemical potentials given, as if from a reservoir, and the interface energy includes what that gained; had the two crystals been their only source, with pure elements left over, the same cells would give 2.41 J/m², or less if those elements reacted in turn"]}, "run_times": ["structure search with the learned potential PET-MAD, 3 runs (79 to 238 atoms): 465 to 1,263 s each on 16 vCPUs (AMD EPYC).", "r²SCAN relaxation in our DFT code, 3 runs (79 to 238 atoms): 175 to 999 s each on 16 vCPUs (AMD EPYC, Intel Xeon).", "r²SCAN single point in our DFT code (205 atoms): 756 s on 16 vCPUs (AMD EPYC).", "r²SCAN single point in our DFT code, 2 runs (79 to 238 atoms): 85 to 541 s each on 16 vCPUs (AMD EPYC)."]}